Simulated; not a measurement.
{"formula": "Mg3(BO3)2", "space_group": "R-3c", "property": "refractive index and optical absorption", "method": {"name": "r²SCAN by independent particles, moved to HSE06's gap, without excitons, local fields, phonons or spin–orbit coupling", "program": "dft", "known_error": "In our tests on 54 crystals with direct gaps over 1.2 eV, it missed the refractive index measured below the gap by 3% on average, while Abbe numbers were about a quarter too high, and absorption near the edge was often only half the measured."}, "notes": ["The remaining notes are on the crystal's structure and ground state.", "The gap in r²SCAN is typically 20 to 30% too narrow, by our tests."], "structure": {"cell": {"a": 8.016, "c": 10.94}, "sites": [["Mg", "18e", 0.3523, 0, 0.25], ["B", "12c", 0, 0, 0.1207], ["O", "36f", 0.0188, 0.1791, 0.3833]], "relaxed_in": "r²SCAN", "starting_structure": "a guess, made by putting other elements into another crystal's structure, and relaxing or resizing it with learned potentials"}, "values": {"refractive_index_at_long_wavelengths": 1.67, "electronic_permittivity": 2.78, "refractive_index_at_589_nm": 1.68, "refractive_index_at_589_nm_by_polarisation": {"across c": 1.7, "along c": 1.63}, "birefringence_at_long_wavelengths": 0.069, "birefringence_at_589_nm": 0.072, "abbe_number": 71, "onset_of_direct_absorption_at_1_per_μm_eV": 6.9, "onset_above_band_gap_eV": 0.95, "onset_of_direct_absorption_at_10_per_μm_eV": 7.47, "direct_absorption_at_589_nm_per_μm": 0, "efficiency_of_an_ideal_solar_cell_0.5_μm_thick_by_direct_absorption_percent": 0.0}, "measured": ["Measured on Mg3(BO3)2 (kotoite): refractive index 1.653 (at 589 nm, single value for biaxial crystal).", "Measured on Mg3B2O6 (kotoite): refractive index 1.653 (at 589 nm, single tabulated index)."], "ground_state": {"method": "r²SCAN", "program": "dft", "energy_above_hull_meV_per_atom": 172, "magnetic_order": "none"}, "notes_on_the_results": {"notes": ["Every transition is moved up by 1.00 eV, which makes the least direct gap 5.95 eV, as in HSE06. That is also its band gap.", "The transition across r²SCAN's least direct gap, at Γ, is weak: its Kane energy 2|p|²/m is 0.03 eV, as a mean over polarisations (0.00 across c and 0.10 along c). The first transition at that point whose mean Kane energy is 1 eV or more lies 0.99 eV higher.", "Direct absorption that is under 1 per μm, but can still matter in a thick piece, begins at the least direct gap of 5.95 eV.", "Some polarisation reaches 1 per μm at 6.88 eV, and at 7.34 eV all of them do, a spread of 0.46 eV. By axis, it is first reached at 6.88 eV across c and 7.34 eV along c.", "Up to 13 eV, the mean ε₂, smoothed by 0.1 eV, has peaks of 2.9 at 10.1 eV and 2.9 at 11.0 eV.", "The onsets share the error of HSE06's gap. In our tests on crystals other than halides to which it gave 4 to 6 eV, HSE06 missed 14 measured band gaps by 0.4 eV on average, nearly always too narrow, and 28 edges of absorption by as much, either way.", "The remaining notes are on the crystal's structure and ground state.", "The crystal lies 172 meV per atom above another structure of this formula, a measured one (COD 9011448) in space group Pnnm."]}, "run_times": {"this_property": ["HSE06 single point (22 atoms, 32 k-points): 8 s on 16 vCPUs (AMD EPYC).", "r²SCAN single point with independent-particle optics (22 atoms, 108 k-points, 124 bands, k·p interpolation between the k-points): 46 s on 4 vCPUs (AMD EPYC).", "r²SCAN single point with independent-particle optics (22 atoms, 108 k-points, 1 k-point for the optics, 36 empty bands): 14 s on 4 vCPUs (AMD EPYC).", "Together these used 6.1 vCPU-minutes."]}}